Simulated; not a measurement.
{"series": "on hydroxylated wurtzite ZnO(0001), with 5.6 bridging OH per nm²: first MMe₃ binds at O–H and loses Me as CH₄; and in this step the grafted group loses Me as CH₄ to another O–H", "what_changes": "the central atom M", "about": "These values are gathered from the members' own records, and the series may have further members that aren't given here. A pair of members is compared in the methods that have both. The methods disagree on it if two put it in opposite orders, each by more than any stated margin, and it's otherwise too close to tell if one is within that margin. Signs are counted likewise. A percentage is null where the mean size is within the margin. Agreement between methods doesn't show that they're right.", "quantities": [{"quantity": "the barrier from the lowest earlier minimum on the surface to the saddle, in eV", "methods_and_checks": ["Plane-wave PAW DFT on slabs in the DFT code, with no zero-point terms. A learned potential proposed the structures, r²SCAN+rVV10 converged them, and any other method is a single point on those. This sort of step missed our check against measurements. Against 4 measured apparent activation energies, of silanes with silica's OH and of water with Al–CH₃, with zero-point terms added, r²SCAN+rVV10 was off by 0.27 eV on average (31% of their mean size), and too low in 2. On the same structures the error was 0.26 eV (30%) in HSE06-D3(BJ), 0.28 eV (33%) in rev-vdW-DF2, 0.48 eV (56%) in RPBE. Of 5 differences over 0.3 eV between those cases, r²SCAN+rVV10 had the right sign in 3, and was off by 0.45 eV (55%) on average. One reference was measured in supercritical CO₂, and one is our slope through two measured rates. No barrier of a metal precursor, or on a nitride, was checked. As a rough test of energies, one molecule's ligand exchanges in r²SCAN+rVV10 released this share of a whole cycle's measured heat, which includes the film's condensation: 72% for Al₂O₃. RPBE has no dispersion term, so can put a state that dispersion binds, as it does a large adsorbed molecule, far too high. The methods' agreement is therefore also counted without it."], "members": [{"member": "Ga", "note": "Its own record lists a doubt. Its step draws two distant sites together, and its energies may be far lower at a closer pair.", "r²SCAN+rVV10": 1.09, "HSE06-D3(BJ)": 1.18, "rev-vdW-DF2": 1.1, "RPBE": 1.24, "ωB97M-V": 1.29}, {"member": "In", "note": "Its own record lists a doubt. Its step draws two distant sites together, and its energies may be far lower at a closer pair.", "r²SCAN+rVV10": 0.88, "HSE06-D3(BJ)": 1.04, "rev-vdW-DF2": 0.98, "RPBE": 1.18, "ωB97M-V": 1.08}], "agreement": {"margin": 0.03, "all methods but RPBE": {"on_each_member's_sign": {"agree": 2, "disagree": 0}, "on_each_pair's_order": {"agree": 1, "disagree": 0}}, "all methods": {"on_each_member's_sign": {"agree": 2, "disagree": 0}, "on_each_pair's_order": {"agree": 1, "disagree": 0}}, "HSE06-D3(BJ) against r²SCAN+rVV10": {"on_each_member's_sign": {"agree": 2, "disagree": 0}, "on_each_pair's_order": {"agree": 1, "disagree": 0}, "mean_difference": 0.125, "mean_absolute_difference_as_percent_of_the_mean_size": 12.7, "mean_absolute_difference_in_changes_between_members_as_percent_of_their_mean_size": 33.3}, "rev-vdW-DF2 against r²SCAN+rVV10": {"on_each_member's_sign": {"agree": 2, "disagree": 0}, "on_each_pair's_order": {"agree": 1, "disagree": 0}, "mean_difference": 0.055, "mean_absolute_difference_as_percent_of_the_mean_size": 5.6, "mean_absolute_difference_in_changes_between_members_as_percent_of_their_mean_size": 42.9}, "ωB97M-V against r²SCAN+rVV10": {"on_each_member's_sign": {"agree": 2, "disagree": 0}, "on_each_pair's_order": {"agree": 1, "disagree": 0}, "mean_difference": 0.2, "mean_absolute_difference_as_percent_of_the_mean_size": 20.3, "mean_absolute_difference_in_changes_between_members_as_percent_of_their_mean_size": 0.0}, "RPBE against r²SCAN+rVV10": {"on_each_member's_sign": {"agree": 2, "disagree": 0}, "on_each_pair's_order": {"agree": 1, "disagree": 0}, "mean_difference": 0.225, "mean_absolute_difference_as_percent_of_the_mean_size": 22.8, "mean_absolute_difference_in_changes_between_members_as_percent_of_their_mean_size": 71.4}}}, {"quantity": "the largest rise on the whole way from the reactants to the products, any desorption included, in eV", "methods_and_checks": ["Plane-wave PAW DFT on slabs in the DFT code, with no zero-point terms. A learned potential proposed the structures, r²SCAN+rVV10 converged them, and any other method is a single point on those. This sort of step missed our check against measurements. Against 4 measured apparent activation energies, of silanes with silica's OH and of water with Al–CH₃, with zero-point terms added, r²SCAN+rVV10 was off by 0.27 eV on average (31% of their mean size), and too low in 2. On the same structures the error was 0.26 eV (30%) in HSE06-D3(BJ), 0.28 eV (33%) in rev-vdW-DF2, 0.48 eV (56%) in RPBE. Of 5 differences over 0.3 eV between those cases, r²SCAN+rVV10 had the right sign in 3, and was off by 0.45 eV (55%) on average. One reference was measured in supercritical CO₂, and one is our slope through two measured rates. No barrier of a metal precursor, or on a nitride, was checked. As a rough test of energies, one molecule's ligand exchanges in r²SCAN+rVV10 released this share of a whole cycle's measured heat, which includes the film's condensation: 72% for Al₂O₃. RPBE has no dispersion term, so can put a state that dispersion binds, as it does a large adsorbed molecule, far too high. The methods' agreement is therefore also counted without it."], "members": [{"member": "Ga", "note": "Its own record lists a doubt. Its step draws two distant sites together, and its energies may be far lower at a closer pair.", "r²SCAN+rVV10": 1.09, "HSE06-D3(BJ)": 1.18, "rev-vdW-DF2": 1.1, "RPBE": 1.24, "ωB97M-V": 1.29}, {"member": "In", "note": "Its own record lists a doubt. Its step draws two distant sites together, and its energies may be far lower at a closer pair.", "r²SCAN+rVV10": 0.88, "HSE06-D3(BJ)": 1.04, "rev-vdW-DF2": 0.98, "RPBE": 1.18, "ωB97M-V": 1.08}], "agreement": {"margin": 0.03, "all methods but RPBE": {"on_each_member's_sign": {"agree": 2, "disagree": 0}, "on_each_pair's_order": {"agree": 1, "disagree": 0}}, "all methods": {"on_each_member's_sign": {"agree": 2, "disagree": 0}, "on_each_pair's_order": {"agree": 1, "disagree": 0}}, "HSE06-D3(BJ) against r²SCAN+rVV10": {"on_each_member's_sign": {"agree": 2, "disagree": 0}, "on_each_pair's_order": {"agree": 1, "disagree": 0}, "mean_difference": 0.125, "mean_absolute_difference_as_percent_of_the_mean_size": 12.7, "mean_absolute_difference_in_changes_between_members_as_percent_of_their_mean_size": 33.3}, "rev-vdW-DF2 against r²SCAN+rVV10": {"on_each_member's_sign": {"agree": 2, "disagree": 0}, "on_each_pair's_order": {"agree": 1, "disagree": 0}, "mean_difference": 0.055, "mean_absolute_difference_as_percent_of_the_mean_size": 5.6, "mean_absolute_difference_in_changes_between_members_as_percent_of_their_mean_size": 42.9}, "ωB97M-V against r²SCAN+rVV10": {"on_each_member's_sign": {"agree": 2, "disagree": 0}, "on_each_pair's_order": {"agree": 1, "disagree": 0}, "mean_difference": 0.2, "mean_absolute_difference_as_percent_of_the_mean_size": 20.3, "mean_absolute_difference_in_changes_between_members_as_percent_of_their_mean_size": 0.0}, "RPBE against r²SCAN+rVV10": {"on_each_member's_sign": {"agree": 2, "disagree": 0}, "on_each_pair's_order": {"agree": 1, "disagree": 0}, "mean_difference": 0.225, "mean_absolute_difference_as_percent_of_the_mean_size": 22.8, "mean_absolute_difference_in_changes_between_members_as_percent_of_their_mean_size": 71.4}}}, {"quantity": "the reaction energy, in eV", "methods_and_checks": ["Plane-wave PAW DFT on slabs in the DFT code, with no zero-point terms. A learned potential proposed the structures, r²SCAN+rVV10 converged them, and any other method is a single point on those. This sort of step missed our check against measurements. Against 4 measured apparent activation energies, of silanes with silica's OH and of water with Al–CH₃, with zero-point terms added, r²SCAN+rVV10 was off by 0.27 eV on average (31% of their mean size), and too low in 2. On the same structures the error was 0.26 eV (30%) in HSE06-D3(BJ), 0.28 eV (33%) in rev-vdW-DF2, 0.48 eV (56%) in RPBE. Of 5 differences over 0.3 eV between those cases, r²SCAN+rVV10 had the right sign in 3, and was off by 0.45 eV (55%) on average. One reference was measured in supercritical CO₂, and one is our slope through two measured rates. No barrier of a metal precursor, or on a nitride, was checked. As a rough test of energies, one molecule's ligand exchanges in r²SCAN+rVV10 released this share of a whole cycle's measured heat, which includes the film's condensation: 72% for Al₂O₃. RPBE has no dispersion term, so can put a state that dispersion binds, as it does a large adsorbed molecule, far too high. The methods' agreement is therefore also counted without it."], "members": [{"member": "Ga", "note": "Its own record lists a doubt. Its step draws two distant sites together, and its energies may be far lower at a closer pair.", "r²SCAN+rVV10": 0.36, "HSE06-D3(BJ)": 0.5, "rev-vdW-DF2": 0.32, "RPBE": 0.01, "ωB97M-V": 0.45}, {"member": "In", "note": "Its own record lists a doubt. Its step draws two distant sites together, and its energies may be far lower at a closer pair.", "r²SCAN+rVV10": 0.38, "HSE06-D3(BJ)": 0.58, "rev-vdW-DF2": 0.37, "RPBE": 0.07, "ωB97M-V": 0.49}], "agreement": {"margin": 0.03, "all methods but RPBE": {"on_each_member's_sign": {"agree": 2, "disagree": 0}, "on_each_pair's_order": {"agree": 0, "disagree": 0, "too_close_to_tell": 1}}, "all methods": {"on_each_member's_sign": {"agree": 1, "disagree": 0, "too_close_to_tell": 1}, "on_each_pair's_order": {"agree": 0, "disagree": 0, "too_close_to_tell": 1}}, "HSE06-D3(BJ) against r²SCAN+rVV10": {"on_each_member's_sign": {"agree": 2, "disagree": 0}, "on_each_pair's_order": {"agree": 0, "disagree": 0, "too_close_to_tell": 1}, "mean_difference": 0.17, "mean_absolute_difference_as_percent_of_the_mean_size": 45.9, "mean_absolute_difference_in_changes_between_members_as_percent_of_their_mean_size": null}, "rev-vdW-DF2 against r²SCAN+rVV10": {"on_each_member's_sign": {"agree": 2, "disagree": 0}, "on_each_pair's_order": {"agree": 0, "disagree": 0, "too_close_to_tell": 1}, "mean_difference": -0.025, "mean_absolute_difference_as_percent_of_the_mean_size": 6.8, "mean_absolute_difference_in_changes_between_members_as_percent_of_their_mean_size": null}, "ωB97M-V against r²SCAN+rVV10": {"on_each_member's_sign": {"agree": 2, "disagree": 0}, "on_each_pair's_order": {"agree": 0, "disagree": 0, "too_close_to_tell": 1}, "mean_difference": 0.1, "mean_absolute_difference_as_percent_of_the_mean_size": 27.0, "mean_absolute_difference_in_changes_between_members_as_percent_of_their_mean_size": null}, "RPBE against r²SCAN+rVV10": {"on_each_member's_sign": {"agree": 1, "disagree": 0, "too_close_to_tell": 1}, "on_each_pair's_order": {"agree": 0, "disagree": 0, "too_close_to_tell": 1}, "mean_difference": -0.33, "mean_absolute_difference_as_percent_of_the_mean_size": 89.2, "mean_absolute_difference_in_changes_between_members_as_percent_of_their_mean_size": null}}}]}